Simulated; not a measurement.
{"formula": "BaY2O4", "space_group": "Pnma", "property": "core-level binding energy in X-ray photoemission", "of": {"line": "O 1s"}, "method": {"name": "HSE06 without the valence electrons' spin–orbit coupling, with a core electron taken out of one atom in a supercell of 84 atoms, and the valence electrons relaxed (ΔSCF)", "program": "dft", "known_error": "In our tests without moments, this calculation in HSE06 missed 25 measured lines of B to Ti by 0.45 eV on average, mostly on the low side."}, "notes": ["The hole leaves the supercell charged. The DFT code adds 0.46 eV for its periodic images, with the electrons' permittivity of 4.0 to 4.1 that it gives in r²SCAN.", "Counted from the valence band's top, an energy tells as much of that top as of the atom's charge, and a spectrum that is counted from the Fermi level would lie higher.", "The sites of O are numbered as the structure lists them, and a value without a site is the mean over its atoms.", "The energies are the calculation's own, with no measured line to set their scale. In the supercell, the DFT code's search for a lower state of the electrons was off. Satellites, vibrations and surfaces are left out.", "The remaining notes are on the crystal's structure and ground state.", "The gap in r²SCAN is typically 20 to 30% too narrow, by our tests."], "caution": "The crystal's structure or ground state is in some doubt; see the notes after the results.", "structure": {"cell": {"a": 10.412, "b": 3.455, "c": 12.127}, "sites": [["Ba", "4c", 0.2468, 0.25, 0.1491], ["Y", "4c", 0.0735, 0.25, 0.3889], ["Y", "4c", 0.078, 0.25, 0.8911], ["O", "4c", 0.0709, 0.25, 0.5742], ["O", "4c", 0.2906, 0.25, 0.8405], ["O", "4c", 0.384, 0.25, 0.5183], ["O", "4c", 0.4813, 0.25, 0.283]], "relaxed_in": "r²SCAN", "starting_structure": "a calculated one from the Materials Project"}, "values": {"binding_energy_from_the_valence_band_top_eV": 525.91, "binding_energy_from_the_valence_band_top_by_site_eV": {"O1": 525.9, "O2": 526.06, "O3": 525.83, "O4": 525.87}, "counted_from": "the valence band's top"}, "ground_state": {"method": "r²SCAN", "program": "dft", "energy_above_hull_meV_per_atom": 0, "magnetic_order": "none"}, "notes_on_the_results": {"notes": ["The same calculation in plain r²SCAN gives a mean of 527.35 eV. Part of that difference is the core's own, and alike in all of the element's crystals.", "The remaining notes are on the crystal's structure and ground state.", "Learned potentials relaxed some other structures of this formula and put them higher, and DFT didn't calculate them, so one may still be lower."]}, "run_times": {"this_property": ["HSE06 single point (28 atoms, 12 k-points): 23 s on 16 vCPUs (AMD EPYC).", "r²SCAN DFPT permittivity and Born charges with their ground state (28 atoms, 24 k-points, 24-point k-mesh for the density and further k-points of its own for the field's response): 86 s on 4 vCPUs (Intel Xeon 6975P-C).", "pydefect, image-charge correction: 2 s on 4 vCPUs (AMD EPYC).", "HSE06 ΔSCF core-level binding energy from a ground state and a spin-polarised core-hole run, 4 runs (84 atoms, 4 k-points): 32 to 39 min each on 32 vCPUs (Intel Xeon), summing to 2.3 h.", "r²SCAN single point (28 atoms, 12 k-points): 8 s on 4 vCPUs (AMD EPYC).", "r²SCAN ΔSCF core-level binding energy from a ground state and a spin-polarised core-hole run, 4 runs (84 atoms, 4 k-points): 71 to 88 s each on 16 vCPUs (AMD EPYC), summing to 5.3 min.", "Together these used 77 vCPU-hours."]}}